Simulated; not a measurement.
{"formula": "Cs2SrPuO6", "space_group": "Fm-3m", "property": "refractive index and optical absorption", "method": {"name": "r²SCAN by independent particles, moved to HSE06's gap, without excitons, local fields, phonons or spin–orbit coupling", "program": "dft", "known_error": "In our tests on 54 crystals with direct gaps over 1.2 eV, it missed the refractive index measured below the gap by 3% on average, while Abbe numbers were about a quarter too high, and absorption near the edge was often only half the measured."}, "notes": ["The onsets share the error of HSE06's gap. In our three tests on gaps that end in an empty f level, HSE06 without spin–orbit coupling lay 0 to 1.1 eV above the measured optical gap.", "The remaining notes are on the crystal's structure and ground state.", "The ground state's two gaps alone don't show whether spin–orbit coupling has inverted the bands.", "Where empty 5f levels set the gap, that in r²SCAN can be far narrower than a hybrid functional's, and we haven't tested it against measurement.", "With spin–orbit coupling a gap in r²SCAN is usually too narrow, unless the bands are inverted, so it needn't be nearer the real one than the gap without."], "caution": "Some of these results are doubtful; see the notes after them.", "structure": {"cell": {"a": 9.016}, "sites": [["Cs", "8c", 0.25, 0.25, 0.25], ["Sr", "4a", 0, 0, 0], ["Pu", "4b", 0.5, 0.5, 0.5], ["O", "24e", 0.2814, 0, 0]], "relaxed_in": "r²SCAN", "starting_structure": "a calculated one from the Alexandria database"}, "values": {"refractive_index_at_long_wavelengths": 2.04, "electronic_permittivity": 4.16, "refractive_index_at_589_nm": 2.14, "abbe_number": null, "onset_of_direct_absorption_at_1_per_μm_eV": 2.77, "onset_above_band_gap_eV": 0.3, "onset_of_direct_absorption_at_10_per_μm_eV": 3.58, "direct_absorption_at_589_nm_per_μm": 0, "efficiency_of_an_ideal_solar_cell_0.5_μm_thick_by_direct_absorption_percent": 5.8}, "ground_state": {"method": "r²SCAN", "program": "dft", "energy_above_hull_meV_per_atom": 54, "magnetic_order": "none"}, "notes_on_the_results": {"notes": ["Every transition is moved up by 1.80 eV, which makes the least direct gap 2.47 eV, as in HSE06. That is also its band gap.", "The transition across r²SCAN's least direct gap, at Γ, is forbidden or nearly so: its Kane energy 2|p|²/m is under 0.01 eV. No transition at that point up to 3.0 eV higher has a mean Kane energy of 1 eV.", "Up to 9 eV, the mean ε₂, smoothed by 0.1 eV, has 5 peaks, of which the lowest in energy and the most prominent are 0.22 at 2.9 eV, 8.6 at 3.9 eV, 6.1 at 7.1 eV and 5.5 at 8.3 eV.", "The index rises by 0.0879 from 656 to 486 nm, for an Abbe number of 13.0, which doesn't count, since the crystal absorbs at or near those wavelengths.", "Sunlight (AM1.5G) offers 6.5 mA/cm² above the band gap of 2.47 eV, of which a film 500 nm thick on a mirror, with no reflection at its front, absorbs 2.9. With only the radiative loss of a perfect absorber with that gap, a film's efficiency would be 5.8%. That is as uncertain as the absorption near the edge.", "The shift exceeds the gap that it corrects, so the strength of the absorption near the edge is uncertain. If p, d or f levels of Pu form a band edge, spin–orbit coupling mixes them, which can brighten a weak or forbidden transition, though not one that parity forbids. r²SCAN misplaces the f levels of Pu, so the transitions from or to them are unreliable.", "Spin–orbit coupling, which is left out, narrows the least direct gap by 0.51 eV, and may move the onsets by as much. The absorption at 589 nm could then be much stronger. A solar cell's efficiency could be far from this one."]}, "run_times": {"this_property": ["HSE06 single point with band energies (10 atoms, 5×5×5 k-mesh, bands at 4 k-points): 70 s on 16 vCPUs (AMD EPYC).", "r²SCAN single point with independent-particle optics, 2 runs (10 atoms, 6×6×6 k-mesh): 19 s (1 k-point for the optics, 32 empty bands) and 2.5 min (54 empty bands, k·p interpolation between the k-points) on 4 vCPUs (Intel Xeon).", "Together these used 30 vCPU-minutes."]}}